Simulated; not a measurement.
{"formula": "Ir4Pt", "space_group": "Immm", "property": "electric field gradients and quadrupole couplings", "method": {"name": "r²SCAN", "program": "dft", "known_error": "These runs use's own PAW data, which differ from the ground state's."}, "notes": ["The gradients are for atoms at rest. Vzz is the tensor's principal value of largest size. A coupling is the size of eQVzz/h, for the isotope's tabulated quadrupole moment Q (Stone, IAEA, INDC(NDS)-0833, 2021). A site's number counts its element's sites in the structure's order.", "Spin–orbit coupling is left out, which can move the gradients at and beside Ir and Pt. In our tests it moved some heavy elements' by next to nothing, and Bi's in Bi₂Se₃ by over half.", "We haven't compared a gradient at Pt with measurement, so the known error doesn't cover it."], "caution": "Some of these results are doubtful; see the notes after them.", "structure": {"cell": {"a": 2.732, "b": 3.856, "c": 13.677}, "sites": [["Ir", "4i", 0, 0, 0.2008], ["Ir", "4i", 0, 0, 0.3975], ["Pt", "2a", 0, 0, 0]], "relaxed_in": "r²SCAN", "starting_structure": "a calculated one from the Alexandria database"}, "values": {"sites": {"Ir1": {"Vzz_1e21_V_per_m2": 2.4, "asymmetry": 0.41, "Vzz_axis": "along a (towards a neighbouring Ir)", "isotope": "191Ir", "quadrupole_coupling_size_MHz": 47.4, "highest_NQR_line_MHz": 24.3}, "Ir2": {"Vzz_1e21_V_per_m2": -2.25, "asymmetry": 0.57, "Vzz_axis": "along a (towards a neighbouring Ir)", "isotope": "191Ir", "quadrupole_coupling_size_MHz": 44.5, "highest_NQR_line_MHz": 23.4}, "Pt": {"Vzz_1e21_V_per_m2": 1.54, "asymmetry": 0.95}}}, "ground_state": {"method": "r²SCAN", "program": "dft", "energy_above_hull_meV_per_atom": 45, "magnetic_order": "none"}, "notes_on_the_results": {"notes": ["At Ir1, a coarser mesh of k-points changes the gradient by 7%.", "By Löwdin's projections in the DFT code, Ir1's d orbitals hold 7.84 electrons, and dxy + dx²−y² − (dxz + dyz)/2 − dz² is +0.02, with z along the axis of Vzz; Ir2's d orbitals hold 7.89 electrons, and dxy + dx²−y² − (dxz + dyz)/2 − dz² is −0.02, with z along the axis of Vzz. These counts move charge from anions to cations, so they compare only between sites with like neighbours, and to about 0.03 electron. A positive imbalance makes Vzz more positive, but uneven p orbitals, which aren't counted, often outweigh it.", "The gradient at Pt is what is left of large parts that cancel.", "The gradient at Ir1 and Ir2 is less sure than the known error says.", "At Pt, a coarser mesh of k-points may change the gradient by up to a quarter, or by 0.04 × 10²¹ V/m² where it is small.", "Where the asymmetry is near 1, Vzz's sign and axis say little."]}, "run_times": {"this_property": ["r²SCAN single point with electric field gradients (5 atoms, 5,400 k-points): 78 s on 4 vCPUs (Intel Xeon).", "r²SCAN single point with electric field gradients on a coarser k-mesh as a check (5 atoms, 2,688 k-points): 42 s on 4 vCPUs (Intel Xeon).", "r²SCAN single point (5 atoms, 1,280 k-points): 19 s on 4 vCPUs (AMD EPYC).", "Together these used 9.3 vCPU-minutes."]}}